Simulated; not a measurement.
{"step": "AlCpI2* → AlCpI* + I*", "abbreviations": {"Cp": "cyclopentadienyl, C5H5"}, "face": "Ni₂Al₃(10-11)", "about": "Part of a network of reactions for the thermal atomic layer deposition of Ni2Al3 on itself. The slab was cut from the crystal at rev-vdW-DF2's lattice (a = 4.023, c = 4.895 Å), and is 8.5 Å thick, with its lowest 56% of atoms held and Al outermost. In rev-vdW-DF2 it had the lowest surface energy of 27 endings of 9 low-index faces that aren't polar, each in its smallest cell, at chemical potentials midway between those of the film's equilibria with its two neighbouring solids. In rev-vdW-DF2's tests of this slab with Cl, CO and an adatom, a finer k-mesh than the energies' moved an energy of adsorption by up to 0.01 eV (0.9%), a wider cell (where the site was the same) by 0.01 eV (0.9%), and more held layers by 0.04 eV (2.9%), where the percentages are of those energies' mean size.", "method": "Plane-wave PAW DFT in our DFT code. rev-vdW-DF2 made the structures and vibrations, from starts that learned potentials proposed, and r²SCAN+rVV10, optB88-vdW and RPBE are single points on those structures. optB88-vdW is close kin to rev-vdW-DF2, so their agreement shows little, and RPBE has no dispersion, so it binds large fragments too weakly. A star marks what is adsorbed. Each fragment is alone in its cell on a clean face, where a film that grows is crowded and rough. Energies are electronic, with no zero-point energy unless they say so. The slab is Al60Ni30, with its lowest 50 atoms held, in a cell of 1.21 nm² by 27.5 Å, with a dipole correction. Its k-mesh is 2×2 shifted for structures and 3×3 for energies, which are extrapolated from a Gaussian smearing of 0.2 eV. Each energy had a search for lower electronic states. rev-vdW-DF2's also tested for a magnet, and the other methods have spin only where it found one. Wavenumbers are with the slab held still, so by the reduced mass the stretch of a bond to one of its atoms is too low, by up to about half where that atom is much the lighter. Reactants and products are each at their lowest found, and apart, from runs that aren't among those timed here. Free molecules and solids were relaxed in rev-vdW-DF2 too, in cells and meshes of their own, and each method has one cutoff for them and the slab. Atoms count as bonded within 1.22 times the sum of their covalent radii plus 0.1 Å, and hollows of different stacking aren't told apart.", "search": "The learned potential PET-MAD began 18 scans and 40 guesses with the bonds half made, and refined the lowest, which it also tried at 24 other places. Another learned potential climbed from 32 copies of the lowest tops. DFT tried 2 of the lowest paths, and a lower one may exist. Moves between sites and conformers are taken to be faster than the step. One calculator jumped between all these structures, which is the likely cause of any warning on its trajectory's energy.", "known_errors": ["Against 15 barriers of small molecules on Ru, Rh, Ir and NiAl, derived from measurements (three are those of functionals that match molecular beams, one of them RPBE), the mean absolute error was 0.41 eV (46% of the mean size) in rev-vdW-DF2, 0.50 (55%) in r²SCAN+rVV10, 0.35 (39%) in optB88-vdW and 0.16 (18%) in RPBE. On average rev-vdW-DF2 put the 7 from the gas 0.56 eV (77%) too low, the 5 splittings on the surface 0.29 eV (31%) too low and the 3 recombinations 0.28 eV (22%) too high. In rev-vdW-DF2, 29 differences between them of over 0.2 eV (0.87 on average) were 58% off, and 86% had the right sign. So rev-vdW-DF2 missed our pass mark (0.2 eV and 25%, with differences under 50% off and 85% right in sign). RPBE met it. Trends between faces are barely tested. No measured case had a halogen, a precursor or a large ligand, or was on Mo or a silicide.", "In all 26 whole reactions that were checked against tabulated enthalpies (of metal halides, carbonyls and RuO₄), all four methods put the way from the gaseous precursor to the film too far uphill, by a mean 1.6 to 1.9 eV a molecule (47% to 57% of the mean size). Their spread doesn't show this error, and how it's shared among the steps is unknown.", "A random 162 steps were searched again on PET-MAD alone, about three times as hard and from another seed. In rev-vdW-DF2 its top was over 0.1 eV lower (about 14% of a typical barrier) in 24, and that much higher in 11. Only 10 of the lower ones were converged saddles that lead to the products, and those were at most 0.5 eV lower.", "As a test of the program alone, VASP made r²SCAN+rVV10 single points on the same structures for 1099 steps of smaller fragments without spin. Its barriers differed from our DFT code's by a mean 0.004 eV (0.6% of their mean size), and by at most 0.03."], "outcome": "The top is a saddle that was converged on DFT's forces, with a negative curvature along its mode. DFT relaxations from its two sides gave the structures before and after it. Those could stop at 0.05 eV/Å, so either may be a shelf and no true minimum.", "top_above_the_reactants_eV": {"rev-vdW-DF2": 0.11, "r²SCAN+rVV10": 0.18, "optB88-vdW": 0.1, "RPBE": 0.12, "range": "0.08 eV, 63% of their mean size (0.08 eV without RPBE)"}, "top_above_the_free_molecule_eV": {"rev-vdW-DF2": -2.71, "r²SCAN+rVV10": -2.61, "optB88-vdW": -2.81, "RPBE": -1.21, "range": "1.60 eV, 69% of their mean size (0.20 eV without RPBE)", "signs": "agree"}, "reaction_energy_eV": {"rev-vdW-DF2": -0.27, "r²SCAN+rVV10": -0.32, "optB88-vdW": -0.26, "RPBE": -0.41, "range": "0.15 eV, 48% of their mean size (0.06 eV without RPBE)", "signs": "agree"}, "rates": {"about": "By transition-state theory, at kT/h over the highest in free energy of the top and the two sides, with no tunnelling, diffusion or count of equivalent paths. Where two fragments meet, a constant is per site, and is to be multiplied by both coverages. The adsorbate's atoms vibrate harmonically on a rigid slab, with imaginary modes and those under 50 cm⁻¹ raised to that, which understates the entropy of what is loosely bound.", "°C": [200, 300, 400], "forward": {"rev-vdW-DF2_zero_point_change_to_the_top_eV": -0.03, "rev-vdW-DF2_prefactor_over_the_top_at_300_°C_per_s": "6.6e+12", "log10_rate_constant_per_s": {"rev-vdW-DF2": [11.9, 12.1, 12.3], "r²SCAN+rVV10": [11.2, 11.5, 11.8], "optB88-vdW": [12.1, 12.2, 12.3], "RPBE": [11.9, 12.1, 12.2], "range": [0.9, 0.7, 0.5], "range_without_RPBE": [0.9, 0.7, 0.5]}}, "backward": {"rev-vdW-DF2_zero_point_change_to_the_top_eV": 0.0, "rev-vdW-DF2_prefactor_over_the_top_at_300_°C_per_s": "1.6e+12", "log10_rate_constant_per_s": {"rev-vdW-DF2": [8.2, 8.9, 9.4], "r²SCAN+rVV10": [7.0, 7.9, 8.5], "optB88-vdW": [8.4, 9.1, 9.5], "RPBE": [6.6, 7.6, 8.3], "range": [1.8, 1.5, 1.2], "range_without_RPBE": [1.4, 1.2, 1.0]}}, "from_the_gas": {"about": "Of an ideal gas that is trapped at every collision, and then either leaves or takes this step, on 15 sites a nm².", "collisions_per_site_and_s_at_10_Pa": [4300.0, 3900.0, 3600.0], "log10_chance_per_collision": {"rev-vdW-DF2": [0.0, 0.0, 0.0], "r²SCAN+rVV10": [0.0, 0.0, 0.0], "optB88-vdW": [0.0, 0.0, 0.0], "RPBE": [0.0, 0.0, 0.0], "range": [0.0, 0.0, 0.0], "range_without_RPBE": [0.0, 0.0, 0.0]}}}, "in_rev-vdW-DF2": {"apart": {"AlCpI2*": "Al to 1 Al; C to 1 Al (×4); I to 1 Al (×2)", "AlCpI*": "Al to 4 Al; C to 1 Al (×2); I to 1 Al", "I*": "I to 2 Al"}, "along_the_path": {"before": {"eV_against_the_top_on_the_structures_mesh": -0.01, "parting_Al1–I12_Å": 2.84, "bonded": "Al to 2 Al; C to 1 Al (×2); I to 1 Al (×2)"}, "top": {"eV_against_the_top_on_the_structures_mesh": 0.0, "parting_Al1–I12_Å": 2.99, "bonded": "Al to 2 Al; C to 1 Al (×2); I to 2 Al; I to 1 Al"}, "after": {"eV_against_the_top_on_the_structures_mesh": -0.07, "parting_Al1–I12_Å": 3.82, "bonded": "Al to 4 Al; C to 1 Al (×2); I to 2 Al; I to 1 Al"}}, "at_the_top": {"bonds_to_the_slab_Å": {"Al1–Al(s)": [2.57, 2.8], "C2–Al(s)": [2.05], "C10–Al(s)": [2.08], "I12–Al(s)": [2.96, 3.14], "I13–Al(s)": [3.23]}, "own_bonds_Å": {"C2–C4": 1.49, "C4–C6": 1.37, "Al1–C8": 2.02, "C6–C8": 1.49, "C2–C10": 1.56, "C8–C10": 1.56, "Al1–I12": 2.99, "Al1–I13": 2.66}, "bader_charge_e": -2.34, "bader_charges_e": {"Al1": 0.98, "C2": -0.55, "C4": -0.22, "C6": -0.08, "C8": -0.6, "C10": -0.58, "I12": -0.68, "I13": -0.7}, "work_function_eV": {"clean": 3.87, "with_it": 4.11}, "largest_move_of_a_slab_atom_Å": 0.45, "wavenumbers_cm-1": "16i 17 36 37 50 74 102 131 139 175 228 250 275 337 400 550 555 710 734 764 811 857 885 915 935 972 992 1020 1080 1126 1190 1196 1312 1487 2805 2907 2962 3035 3080", "structure_Å": "Al1 0.00 0.00 2.15; C2 3.15 2.82 2.10; H3 3.48 3.64 2.78; C4 3.86 1.55 2.40; H5 4.95 1.48 2.49; C6 3.00 0.54 2.75; H7 3.32 -0.46 3.05; C8 1.60 1.03 2.85; H9 1.35 1.04 3.94; C10 1.63 2.46 2.22; H11 1.09 3.18 2.85; I12 0.59 -2.88 2.70; I13 -2.04 1.34 3.20; Al(s) 1.45 -0.14 -0.24; Al(s) -1.17 -0.80 0.02; Al(s) 3.61 3.36 0.17; Al(s) 0.86 2.57 0.29; Al(s) -0.57 -3.69 0.09; Al(s) 2.24 -2.72 0.03; Al(s) -1.81 1.85 0.02"}}, "notes": ["No barrier was sought between the gas and its adsorbed state."], "doubts": ["Some of these results are doubtful; see the notes after them."], "notes_on_the_results": {"doubts": ["AlCpI2* has a ring that lies on the slab, and holds its Al by only one carbon, so it's well on the way to splitting."]}, "run_times": ["a search for a fragment's poses with the learned potential PET-MAD (103 atoms): 1,423 s on 16 vCPUs (AMD EPYC).", "a search for a step's saddles with the learned potential PET-MAD (103 atoms): 1,633 s on 16 vCPUs (AMD EPYC).", "rev-vdW-DF2 search for a saddle and its ends in our DFT code, with the learned potential PET-MAD choosing the steps (103 atoms): 1,729 s on 16 vCPUs (Intel Xeon).", "rev-vdW-DF2 relaxation of a slab in our DFT code (90 atoms): 31 s on 16 vCPUs (AMD EPYC).", "rev-vdW-DF2 single point on a slab in our DFT code, with a search for lower electronic states, 3 runs (90 to 103 atoms): 22 to 998 s each on 16 vCPUs (AMD EPYC, Intel Xeon).", "r²SCAN+rVV10 single point on a slab in our DFT code, with a search for lower electronic states, 2 runs (90 to 103 atoms): 209 to 226 s each on 16 vCPUs (AMD EPYC, Intel Xeon).", "optB88-vdW single point on a slab in our DFT code, with a search for lower electronic states, 2 runs (90 to 103 atoms): 123 to 133 s each on 16 vCPUs (Intel Xeon).", "RPBE single point on a slab in our DFT code, with a search for lower electronic states, 2 runs (90 to 103 atoms): 96 to 205 s each on 16 vCPUs (Intel Xeon).", "searches for saddles and their ends with a learned potential, and not DFT (103 atoms): 28 s on one shared H100.", "rev-vdW-DF2 force constants of an adsorbate by finite differences in our DFT code, 3 runs (103 atoms): 312 to 727 s each on 16 vCPUs (AMD EPYC)."]}